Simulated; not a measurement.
{"formula": "KNaLaNbO5", "space_group": "P4/nmm", "property": "point defect", "of": {"defect": "interstitial H"}, "method": {"name": "HSE06 supercell at one k-point, with the atoms held where r²SCAN left them after a search in PBEsol, and corrected for its size", "program": "VASP 6.6.1, with our DFT code for the band gap and the permittivities, and pydefect 0.10.1 for the correction", "known_error": "Hydrogen's levels were 0.09 eV from measured ones on average in eight semiconductors, though in wide gaps it came out deep where a shallow state is also seen."}, "notes": ["Charges from +1 to −1 were calculated, in a supercell of 72 atoms whose images lie 11.6 Å apart. There, at one mean-value k-point, away from Γ, VASP relaxed twelve defect structures with PBEsol, and then, with r²SCAN, the best at each charge that the defect held. A relaxation stops, often at its first step in the second functional, once it is predicted to gain under 4 meV more in the first or 8 meV in the second, and that gain is counted. One that runs out of steps may have up to 50 meV left. The size correction (after Kumagai and Oba) uses a static permittivity of 13.7 to 13.9 by axis.", "Only its likeliest places were calculated, so a lower one may have been missed. Only the nearest neighbours are listed, so longer bonds may be left out.", "In such a compound of Nb, HSE06's gap may be too wide as well as too narrow, and the levels' depths err with it.", "The remaining notes are on the crystal's structure and ground state.", "In a wide-gap oxide of Ti, V, Nb, Ta, Mo or W, the gap in r²SCAN is typically 0 to 15% below the measured edge of absorption, by our tests."], "caution": "Some of these results are doubtful; see the notes after them.", "structure": {"origin_choice": 2, "cell": {"a": 5.796, "c": 8.271}, "sites": [["K", "2a", 0.75, 0.25, 0], ["Na", "2c", 0.25, 0.25, 0.2413], ["La", "2b", 0.75, 0.25, 0.5], ["Nb", "2c", 0.25, 0.25, 0.747], ["O", "2c", 0.25, 0.25, 0.9686], ["O", "8j", 0.0216, 0.0216, 0.6762]], "relaxed_in": "r²SCAN", "starting_structure": "a measured one from the Crystallography Open Database"}, "values": {"host_band_gap_eV": 5.07, "stable_charges": [1, -1], "transition_levels": [{"charges": "+1/-1", "above_valence_band_eV": 3.46, "below_conduction_band_eV": 1.61}]}, "ground_state": {"method": "r²SCAN", "program": "our DFT code", "energy_above_hull_meV_per_atom": 0, "magnetic_order": "none"}, "notes_on_the_results": {"notes": ["VASP then ran HSE06 on four of the defect's structures and on the perfect cell, with the atoms held. Those are the states that were stable in r²SCAN or might become so, and the hybrid hasn't tested any other charge. The valence-band top is the perfect cell's highest level, moved by r²SCAN's step from its k-point to the true top, and the gap of 5.1 eV is HSE06's by our DFT code.", "As the Fermi level rises through the gap, the defect's charge goes from +1 to −1. (+1/−1) lies 3.46 eV above the valence-band top and 1.61 eV below the conduction-band bottom. It takes more than one electron at once (negative U), and there the charge 0 lies 1.06 eV higher.", "Counting from the valence-band top, the study from r²SCAN's energies, in the same gap, has (+1/−1) at 3.31 eV.", "At a charge of +1, it has 1 O at 0.98 Å. At a charge of −1, it has 1 Nb at 1.96 Å, 1 Na at 2.12 Å and 4 La at 2.78 to 2.82 Å.", "Much of the conduction-band bottom lies on La, whose 4f levels r²SCAN misplaces, so the defect's levels are less sure than usual."]}, "run_times": {"this_property": ["Our DFT code, r²SCAN single point (18 atoms, 36 k-points): 7 s on 4 vCPUs (Intel Xeon 6975P-C).", "Our DFT code, HSE06 single point (18 atoms, 32 k-points): 42 s on 16 vCPUs (AMD EPYC).", "Our DFT code, r²SCAN single point with band energies (18 atoms, 64 k-points, bands at 4 k-points): 12 s on 4 vCPUs (AMD EPYC).", "Our DFT code, r²SCAN DFPT Γ-point phonons, permittivity and Born charges with their ground state (18 atoms, 36 k-points, further k-points of its own for the field's response): 37 s on 16 vCPUs (AMD EPYC).", "pydefect, finite-size charge corrections, 19 runs: 2 to 3 s each on 4 vCPUs, summing to 43 s.", "Its runs, timed or not, include those on the perfect crystal, and the semilocal search for the defect's structures."]}}